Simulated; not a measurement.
{"formula": "BaGe2O2N2", "space_group": "Pbcn", "property": "refractive index and optical absorption", "method": {"name": "r²SCAN by independent particles, moved to HSE06's gap, without excitons, local fields, phonons or spin–orbit coupling", "program": "dft", "known_error": "In our tests on 54 crystals with direct gaps over 1.2 eV, it missed the refractive index measured below the gap by 3% on average, while Abbe numbers were about a quarter too high, and absorption near the edge was often only half the measured."}, "notes": ["The remaining notes are on the crystal's structure and ground state.", "The gap in r²SCAN is typically 20 to 30% too narrow, by our tests."], "values": {"refractive_index_at_long_wavelengths": 1.95, "electronic_permittivity": 3.82, "refractive_index_at_589_nm": 1.99, "refractive_index_at_589_nm_by_polarisation": {"along a": 2.0, "along b": 1.97, "along c": 2.0}, "birefringence_at_long_wavelengths": 0.029, "birefringence_at_589_nm": 0.031, "abbe_number": 39, "onset_of_direct_absorption_at_1_per_μm_eV": 5.12, "onset_above_band_gap_eV": 0.3, "onset_of_direct_absorption_at_10_per_μm_eV": 5.72, "direct_absorption_at_589_nm_per_μm": 0, "efficiency_of_an_ideal_solar_cell_0.5_μm_thick_by_direct_absorption_percent": 0.0}, "structure": {"cell": {"a": 14.937, "b": 5.467, "c": 5.028}, "sites": [["Ba", "4c", 0, 0.2385, 0.25], ["Ge", "8d", 0.1966, 0.3307, 0.691], ["O", "8d", 0.0873, 0.2419, 0.7561], ["N", "8d", 0.2115, 0.3572, 0.3266]], "relaxed_in": "r²SCAN", "starting_structure": "a guess, made by putting other elements into another crystal's structure, and relaxing or resizing it with learned potentials"}, "ground_state": {"method": "r²SCAN", "program": "dft", "energy_above_hull_meV_per_atom": 1, "magnetic_order": "none"}, "notes_on_the_results": {"notes": ["Every transition is moved up by 0.92 eV, which makes the least direct gap 4.86 eV, as in HSE06. The band gap in HSE06 is 4.82 eV, and without phonons nothing is absorbed between the two.", "The transition across r²SCAN's least direct gap, at Γ, is forbidden or nearly so: its Kane energy 2|p|²/m is under 0.01 eV. The first transition at that point whose mean Kane energy is 1 eV or more lies 0.17 eV higher.", "Some polarisation reaches 1 per μm at 5.03 eV, and at 5.32 eV all of them do, a spread of 0.29 eV. By axis, it is first reached at 5.27 eV along a, 5.32 eV along b and 5.03 eV along c.", "Up to 12 eV, the mean ε₂, smoothed, has peaks of 4.9 at 7.3 eV and 5.0 at 10.7 eV.", "The onsets share the error of HSE06's gap. In our tests on crystals other than halides to which it gave 4 to 6 eV, HSE06 missed 14 measured band gaps by 0.4 eV on average, nearly always too narrow, and 28 edges of absorption by as much, either way."]}, "run_times": {"this_property": ["HSE06 single point with band energies (28 atoms, 12 k-points, bands at 7 k-points): 45 s on 16 vCPUs (AMD EPYC).", "r²SCAN single point with independent-particle optics, 2 runs (28 atoms, 50 k-points): 53 s (1 k-point for the optics, 70 empty bands) and 22 min (107 empty bands) on 4 vCPUs (AMD EPYC).", "Together these used 1.7 vCPU-hours."]}}